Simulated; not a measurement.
{"formula": "YCu2AgP2", "space_group": "P-3m1", "property": "optical response and colour of a metal", "method": {"name": "r²SCAN", "program": "dft", "known_error": "In our tests on 21 metals, its reflectance near 633 nm missed the measured one by 4 percentage points in the median, but by 19 to 28 in copper, TiN and AuAl₂, and in an earlier test by 38 in VN."}, "notes": ["The spectrum is that of independent particles, without local fields or spin–orbit coupling. The free electrons' damping isn't calculated, but taken as 0.1 eV. The transitions between bands are smeared by 0.1 eV, and their lifetimes, which would smooth peaks and dips, are left out.", "A reflectance is a flat surface's at normal incidence, and the colour is that of its mirror reflection in daylight. They and ε are means over polarisations. The film is free-standing and has that mean ε, and the sunlight is AM1.5G. The sphere is far smaller than the wavelength, and a value for a range is a mean over photon energy. The dip is the lowest clear local minimum from 390 to 750 nm, and its place is only rough.", "r²SCAN puts the filled d bands of Cu too high, so any transitions from them begin too low, in a true metal by some tenths of an eV.", "The lowest plasmon is taken as the first energy at which ε₁ rises through zero with an ε₂ under 2, or under 5 if that zero is sharp. The strongest peak of energy loss can lie far higher."], "structure": {"cell": {"a": 3.962, "c": 7.245}, "sites": [["Y", "1a", 0, 0, 0], ["Cu", "2d", "1/3", "2/3", 0.2866], ["Ag", "1b", 0, 0, 0.5], ["P", "2d", "1/3", "2/3", 0.7603]], "relaxed_in": "r²SCAN", "starting_structure": "a calculated one from the Open Quantum Materials Database"}, "values": {"unscreened_plasma_energy_of_free_electrons_eV": 2.4, "least_unscreened_plasma_energy_over_polarisations_eV": 2.2, "polarisation_of_plasmon_and_onset": "across c", "lowest_plasmon_eV": 0.57, "interband_onset_eV": null, "width_of_clear_window_above_plasmon_eV": 0.09, "reflectance_percent": {"450 nm": 39, "550 nm": 42, "633 nm": 50, "650 nm": 50}, "permittivity_at_633_nm": {"ε1": 6.4, "ε2": 20}, "dip_in_reflectance": {"wavelength_nm": 460, "reflectance_percent": 39}, "interband_ε2": {"0.5 eV": 0.31, "0.75 eV": 4.8, "1 eV": 12, "1.25 eV": 14, "1.5 eV": 17, "2 eV": 18, "3 eV": 13, "5 eV": 8.6}, "colour_CIELAB": {"L*": 72, "a*": 5, "b*": 4, "C*": 6}, "sunlight_absorbed_by_an_opaque_piece_percent": 56, "daylight_through_a_10_nm_film_percent": 32, "width_of_hyperbolic_range_eV": 0.06, "absorption_of_a_small_sphere_in_water_um2_per_um3": {"400 to 700 nm": 12, "700 to 1350 nm": 3.3}, "mean_interband_ε2_from_800_to_2500_nm": 10}, "ground_state": {"method": "r²SCAN", "program": "dft", "energy_above_hull_meV_per_atom": 65, "magnetic_order": "none"}, "notes_on_the_results": {"notes": ["The free electrons' plasma energy is 2.40 eV (2.5 across c and 2.2 along c). The plasmon is given for light polarised across c, where the crystal conducts best. With the transitions between bands, the lowest plasmon lies at 0.57 eV, where that polarisation's ε₁ rises through zero and ε₂, with the free electrons' part, is 3.6. With such a loss a zero counts only if its width is under a fifth of its energy, and this one's width is 0.08 eV, which depends on the assumed damping. By axis, the lowest plasmons are: 0.57 eV across c and none under 8 eV (a zero at 0.42 eV is too damped) along c.", "Up to 8 eV, the mean ε₂ of the transitions between bands has a local peak of 21 at 1.9 eV. For light polarised across c, the ε₂ of the transitions between bands is already over 1 at 0.3 eV, the lowest energy that is looked at, so no onset is given. But it falls under 1 higher up. Counting only energies below 5 eV, it stays there longest from 0.44 eV, and that stretch ends at 0.66 eV. It stays under 1 from the plasmon up to 0.66 eV, which is a clear window of 0.09 eV, less than the transitions are smeared by.", "At 633 nm, depending on the polarisation, it reflects 48% across c and 54% along c, a contrast of 7 points by the unrounded values.", "Between 0.5 and 5 eV, a small sphere of it in water absorbs with its most prominent peak at 0.54 eV, where its cross-section for each volume is 9.3 μm² per μm³ and ε is −2.6 + 4.1i for the polarisation that absorbs most. By 5 eV that cross-section has risen further, to 53. The sphere's plasmon needs ε₁ near −3.5 and a small ε₂.", "From 0.46 eV to 0.52 eV the crystal is hyperbolic: ε₁ is negative for one polarisation and positive for another, and in both larger in size than ε₂. The loss matters least at 0.48 eV, where ε is −9.8 + 5.8i across c and 7.5 + 4.4i along c. Its lower end is set by the positive ε₁, and just beyond it ε is 4.2 + 5.2i along c. Its upper end is set by the negative ε₁, and just beyond it ε is −3.6 + 4.3i across c."]}, "run_times": {"this_property": ["r²SCAN single point with independent-particle optics (6 atoms, 726 k-points, 75 bands, k·p interpolation between the k-points): 31 s on 4 vCPUs (AMD EPYC)."]}}